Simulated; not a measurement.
{"formula": "Ti4ON3", "space_group": "Pm-3m", "property": "dilute substitutional solute", "of": {"solute": "Hf", "on_the_site_of": "Ti"}, "method": {"name": "r²SCAN supercell, relaxed in a fixed cell and corrected for its strain", "program": "dft", "known_error": "In pure non-magnetic metals, plain r²SCAN missed 22 measured heats of solution by 0.13 eV on average and up to 0.5, 32 changes of volume by 0.6 Å³ and up to 3.8, with transition metals' the worst, and 18 bindings with a vacancy by 0.07 eV and up to 0.2, and all three heats at saturation were 0.3 to 0.7 eV too high; no compound was checked."}, "notes": ["One atom of Hf took the place of one of Ti in a supercell of 72 atoms that repeats every 9.5 Å, and the atoms were relaxed in the fixed cell. Each of two unlike sites was calculated.", "No site between the atoms was calculated. Each relaxation kept its starting symmetry, so a lower form with less would have been missed. Zero-point motion and the entropy of vibrations are left out.", "Only the kinds of vacancy beside the solute were calculated, and the host's commonest may be another.", "An element's sites are numbered in the order in which the structure lists them."], "structure": {"cell": {"a": 4.238}, "sites": [["Ti", "1a", 0, 0, 0], ["Ti", "3c", 0, 0.5, 0.5], ["O", "1b", 0.5, 0.5, 0.5], ["N", "3d", 0.5, 0, 0]], "relaxed_in": "r²SCAN", "starting_structure": "an ordered model of a disordered alloy, made by putting other elements into a structure from the Materials Project or the Crystallography Open Database and relaxing it with the learned potential PET-OMat"}, "values": {"replaces": "Ti", "site": ["Ti", "1a", 0, 0, 0], "heat_of_solution_from_its_element_eV": -0.69, "chemical_potential_of_the_replaced_atom_for_that_heat_from_its_element_eV": -1.0, "heat_of_solution_at_saturation_eV": 1.47, "change_of_volume_Å3_per_solute_atom": 5.3, "strongest_binding_with_a_neighbouring_vacancy_eV": 0.14, "that_vacancy_is_of": "Ti"}, "ground_state": {"method": "r²SCAN", "program": "dft", "energy_above_hull_meV_per_atom": 59, "magnetic_order": "none"}, "notes_on_the_results": {"notes": ["Its heat of solution on Ti1 is −0.69 eV, counted from hcp Hf (space group P6_3/mmc), so dissolving it gives off heat. That is for the growth of the host that favours the solute most, with a chemical potential, counted from the element at 0 K, of −1.00 eV for Ti, in equilibrium with solid TiN from the Materials Project and solid Ti₂O₃ from the Materials Project. It would be −0.53 eV on Ti2. At saturation the heat on Ti1 is 1.47 eV, with chemical potentials, counted from the elements at 0 K, of −2.12 eV for Hf and −0.97 eV for Ti, in equilibrium with solid TiN from the Materials Project, solid HfO₂ from the Materials Project and solid Ti₆N₅ from Alexandria. That heat depends on how stable solid Ti₆N₅ really is, for which only a predicted structure was used. The higher that is, the less dissolves there. The other elements' sites weren't calculated, and may be cheaper. The host lies 59 meV per atom above its competing phases, which set the chemical potentials. Its own atoms' are on average that much higher, and one element's may be several times that, which would shift the heats.", "Relaxing moves the nearest atoms: 6 N by 0.04 Å outwards on average. By the cell's stress and the host's bulk modulus, each atom of Hf would swell the crystal by 5.3 Å³, or 56% of a mean atom's volume. For the fixed cell's strain, 0.02 eV has been taken off its energy there. No moment was put on the solute.", "Its binding energy with a vacancy of Ti2 at 3.00 Å is 0.14 eV, so they attract. There the Hf, which is on Ti1, moves 0.07 Å towards the empty site. With other neighbours it is −0.10 eV for N at 2.12 Å. Each is counted from the solute and the vacancy in cells of their own, with every cell corrected for its strain. A lone vacancy takes 0.10 eV on N and 0.35 eV on Ti2, in the growth for which the heat of solution is given."]}, "run_times": {"this_property": ["Choice of a supercell: 2 s on 16 vCPUs (Intel Xeon).", "r²SCAN single point, 15 runs: from 21 s (8 atoms, 1,944 k-points) to 5.8 min (71 atoms, 6×6×6 k-mesh) on 16 vCPUs (AMD EPYC), summing to 31 min.", "r²SCAN relaxation in a fixed cell, 12 runs (3×3×3 k-mesh): from 29 s (72 atoms, 6 steps) to 1.9 min (71 atoms, 7 steps) on 16 vCPUs, summing to 11 min.", "Together these used 11 vCPU-hours.", "Its runs, timed or not, include those on the perfect crystal, but not any shared ones behind its elements' energies and its competing phases."]}}